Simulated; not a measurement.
{"material": "amorphous La₄₀Zr₃₁Ti₂₉ oxide", "nominal_atomic_percent": {"La": 14.29, "O": 64.29, "Ti": 10.36, "Zr": 11.07}, "how_its_cells_were_made": "The learned potential PET-MAD-S 1.6 cooled 6 melts of about 98 atoms (starting temperature 4000 to 4300 K) at 88 to 95 K/ps, with its pressure corrected to DFT's, to 45% of their starting temperature, and then to 300 K in a few ps. VASP, in r²SCAN+rVV10 without spin, then relaxed each glass's atoms and volume at 0 K. Springs kept the hot anions from pairing. So fast a quench leaves more disorder than a real glass has, and the composition may really crystallise or unmix.", "cell": "Number 6 of 6. One cell's values scatter about the glass's.", "atoms_in_the_cell": {"La": 14, "O": 63, "Ti": 10, "Zr": 11}, "structure": {"method": "A learned potential's quench, last relaxed in r²SCAN+rVV10 by our DFT code.", "cubic_cell_side_angstrom": 10.966, "positions_angstrom": {"La": [[1.88, 5.45, 0.45], [3.24, 3.17, 6.55], [10.6, 0.34, 1.35], [8.94, 3.71, 2.87], [7.33, 9.8, 2.54], [5.87, 1.45, 4.38], [0.16, 8.43, 3.45], [1.69, 8.78, 10.16], [7.75, 9.2, 9.63], [9.87, 0.85, 8.56], [3.9, 8.17, 3.4], [7.81, 4.94, 9.43], [2.21, 1.47, 9.85], [10.79, 8.33, 7.4]], "O": [[10.39, 1.85, 3.37], [6.09, 7.78, 1.9], [6.43, 2.68, 9.9], [7.7, 1.7, 7.64], [8.58, 9.34, 7.27], [7.52, 1.39, 2.35], [4.21, 1.0, 0.33], [7.63, 10.62, 4.96], [5.42, 8.57, 9.73], [10.12, 1.59, 6.43], [1.89, 7.04, 4.35], [0.92, 3.92, 9.55], [8.71, 0.41, 10.55], [10.18, 8.49, 9.7], [4.01, 2.26, 3.13], [9.59, 3.42, 8.6], [1.58, 10.63, 0.38], [9.55, 6.19, 7.9], [8.97, 8.98, 1.09], [2.58, 4.39, 4.27], [3.82, 6.28, 1.84], [3.36, 10.37, 9.25], [5.22, 3.76, 5.02], [3.93, 9.23, 0.86], [9.69, 10.23, 3.23], [0.27, 3.76, 1.38], [3.55, 3.81, 1.06], [1.75, 1.72, 5.04], [0.74, 10.37, 8.13], [7.4, 4.36, 7.06], [7.7, 8.07, 4.18], [5.28, 6.28, 4.21], [3.07, 8.0, 7.72], [0.11, 4.55, 3.87], [5.62, 9.03, 6.2], [3.3, 6.99, 10.15], [10.93, 1.72, 10.44], [1.69, 1.75, 7.61], [4.27, 2.42, 8.68], [8.66, 3.15, 0.46], [7.69, 7.06, 10.45], [0.03, 10.2, 5.51], [6.46, 10.55, 0.37], [2.1, 9.71, 2.99], [5.82, 10.81, 8.7], [1.1, 6.47, 8.81], [8.19, 2.41, 4.93], [2.88, 10.37, 6.22], [3.22, 4.65, 9.35], [5.64, 5.33, 10.43], [6.35, 4.52, 2.4], [0.61, 7.44, 1.13], [10.01, 5.38, 10.37], [1.7, 1.55, 1.97], [7.37, 6.97, 6.53], [4.32, 5.51, 7.11], [10.03, 4.35, 6.32], [5.03, 1.3, 6.55], [10.37, 6.9, 5.38], [7.91, 5.27, 4.61], [1.54, 5.07, 6.83], [8.87, 6.14, 2.07], [4.87, 10.49, 3.2]], "Ti": [[7.39, 8.87, 5.89], [8.97, 5.91, 6.07], [10.43, 3.5, 10.75], [1.17, 5.51, 4.98], [8.7, 2.98, 6.61], [4.77, 10.25, 10.57], [5.9, 1.54, 8.12], [10.94, 4.86, 8.2], [1.35, 0.36, 6.39], [2.92, 6.21, 8.32]], "Zr": [[7.32, 1.52, 0.38], [9.62, 7.22, 0.4], [4.43, 4.37, 3.0], [4.19, 9.65, 7.5], [7.13, 6.41, 3.03], [1.33, 2.8, 3.43], [5.1, 7.14, 0.18], [4.62, 3.64, 10.35], [9.48, 0.58, 4.75], [5.93, 5.43, 5.95], [3.25, 0.25, 2.1]]}}, "density": {"method": "The volume that VASP's r²SCAN+rVV10 gave after the learned potential's quench.", "known_error": "It was 4% from the measured density (root mean square) in 45 oxide glasses and dense films.", "g_per_cm3": 5.59}, "thermal_conductivity": {"method": "Calculated by the harmonic theory of Allen and Feldman, in r²SCAN+rVV10 without spin, by our plane-wave PAW DFT code. That relaxed the cell's atoms again at its volume, to 0.003 eV/Å, and found its force constants by perturbation theory, at 500 eV and Γ. They were interpolated to 4×4×4 wavevectors, with the long-ranged forces of the Born charges. A mode's diffusivity sums its couplings to the others by the heat flux, and we gave that sum's delta function a Gaussian's standard deviation of 1.1 meV, which is four spacings of the lower half of the modes. The modes have Bose–Einstein statistics, and the structure is frozen at every temperature. Anharmonicity, the long free paths of sound waves, any electrons' heat and a film's interfaces are left out.", "known_error": "It usually reads low, and it failed its check on films. For about 55 bulk oxide glasses at room temperature, it gave a median 0.8 of the measured value, and 0.65 to 1.1 for eight in ten. About a quarter of those were measured as diffusivities, which we multiplied by our own heat capacities. For 19 oxide and nitride films the median was 0.8 too, but that range was 0.5 to 1.6, and it predicted the changes between one laboratory's films no better than assuming none. In–Zn and In–Ga–Zn oxides read 0.45 to 0.75, and no oxide of Hf or Zr could be checked. Other temperatures are nearly unchecked, and the cold values can be much lower still, as Si₃N₄'s was at 100 K.", "cautions": ["Some of these results are doubtful; see the notes after them."], "at_300_k_w_per_m_k": 0.874, "along_x_y_and_z_at_300_k_w_per_m_k": [0.925, 0.897, 0.8], "by_temperature_w_per_m_k": {"100 K": 0.438, "150 K": 0.609, "200 K": 0.731, "250 K": 0.816, "300 K": 0.874, "400 K": 0.945, "500 K": 0.984, "600 K": 1.01}, "notes_on_the_results": {"cautions": ["In this cell, some interpolated modes away from Γ are imaginary, and are left out."]}}, "dielectric_response": {"method": "Perturbation theory in r²SCAN+rVV10 by our DFT code, on a shifted 2×2×2 mesh, with the ions' part from the harmonic modes at Γ. One soft mode can dominate that part in a cell.", "known_error": "These weren't themselves checked against measurements. In 356 oxide cells both constants were a median 2% above those of a method in VASP, whose static constant erred by about 25% against measured oxides. That one was 1.6 to 1.8 times too high for five of nine films with much La or Zr, and only 0.4 to 0.6 of the four highest measured constants, those of Nb₂O₅, SrTa₂O₆, LaLuO₃ and a bismuth borate.", "electronic_dielectric_constant": 4.78, "static_dielectric_constant": 33.0, "mean_born_charges_e": {"La": 4.29, "O": -2.64, "Ti": 4.88, "Zr": 5.22}}, "run_times": ["r²SCAN+rVV10 relaxation, perturbation theory with a field and Allen–Feldman sums in our DFT code (98 atoms): 655 s on 16 vCPUs (AMD EPYC)."]}